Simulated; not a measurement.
{"step": "Rh(cod)(Cp)* + O* → Rh(cyclo[CCHCHCHCH])(cod)* + OH*", "covered_by": "O*, 8 in the cell, or 5.1 a nm²", "abbreviations": {"cod": "1,5-cyclooctadiene, C8H12", "Cp": "cyclopentadienyl, C5H5"}, "face": "Rh(111)", "about": "Part of a network of reactions for the thermal atomic layer deposition of Rh on itself. The slab was cut from the crystal at rev-vdW-DF2's lattice (a = 3.811 Å), and is 6.6 Å thick, with its lowest 50% of atoms held. In rev-vdW-DF2's tests of this slab with Cl, CO and an adatom, a finer k-mesh than the energies' moved an energy of adsorption by up to 0.01 eV (0.6%), a wider cell (where the site was the same) by 0.04 eV (2.1%), and more held layers by 0.06 eV (3.0%), where the percentages are of those energies' mean size. The clean slab has no moment in rev-vdW-DF2, but r²SCAN+rVV10 has a magnetic state that is 3 meV an atom lower, which isn't used.", "method": "Plane-wave PAW DFT in our DFT code. rev-vdW-DF2 made the structures and vibrations, from starts that learned potentials proposed, and r²SCAN+rVV10, optB88-vdW and RPBE are single points on those structures. optB88-vdW is close kin to rev-vdW-DF2, so their agreement shows little. RPBE has no dispersion, so it binds large fragments too weakly, to the slab and to each other. A star marks what is adsorbed. Energies are electronic, with no zero-point energy unless they say so. PET-MAD ran with D3 dispersion. The slab is Rh100, with its lowest 50 atoms held, in a cell of 1.57 nm² by 27.5 Å, with a dipole correction. Its k-mesh is 2×2 shifted for structures and 3×3 for energies, which are extrapolated from a Gaussian smearing of 0.2 eV. Each energy had a search for lower electronic states. rev-vdW-DF2's also tested for a magnet, and the other methods have spin only where it found one. In a bond or a structure the slab's atoms are marked (s) and the layer's (l), and z is from the slab's highest atom under the layer alone. Atoms count as bonded within 1.22 times the sum of their covalent radii plus 0.1 Å, and hollows of different stacking aren't told apart. Wavenumbers are with the slab held still, so by the reduced mass the stretch of a bond to one of its atoms is too low, by up to about half where that atom is much the lighter. The layer is held still too, so the stretch of a heavy atom's bond to one of its light atoms can be several times too low. The layer's copies are spectators, and whatever the equation names is added to them. Every structure has that same count, which stay whole on the slab but are arranged anew, and its energy is taken against the layer alone, as its own search arranged it, which needn't be the lowest way. What is added can squeeze the spectators into the rest of a small cell, which can cost more than on a wide face at this coverage. Only a metal atom that is added, bare or in a complex, may bond to spectators, and not if one of its ligands is their like. Any other bond to one counts as another species, and so as another step. Whether such a layer would form, or last at a process's temperature, isn't tested here. Each reactant and product is at its lowest found, in a cell of its own with the whole layer. But Rh(cod)(Cp)* was sought by landing the free molecule, so a lower form may lie behind a barrier. A path may pass through such a form, and the values still count from the given one.", "the_layer_alone_in_rev-vdW-DF2": {"copies_by_their_bonds": {"O to 3 Rh": 8}}, "search": "The learned potential PET-MAD began 18 scans and 40 guesses with the bonds half made, tried tops in 64 further arrangements of the spectators, and refined the lowest. DFT tried 3 of its lowest paths, and a lower one may exist. Moves between sites, of the spectators too, are taken to be faster than the step.", "known_errors": ["Against 15 barriers of small molecules on Ru, Rh, Ir and NiAl, derived from measurements (three are those of functionals that match molecular beams, one of them RPBE), the mean absolute error was 0.41 eV (46% of the mean size) in rev-vdW-DF2, 0.50 (55%) in r²SCAN+rVV10, 0.35 (39%) in optB88-vdW and 0.16 (18%) in RPBE. On average rev-vdW-DF2 put the 7 from the gas 0.56 eV (77%) too low, the 5 splittings on the surface 0.29 eV (31%) too low and the 3 recombinations 0.28 eV (22%) too high. In rev-vdW-DF2, 29 differences between them of over 0.2 eV (0.87 on average) were 58% off, and 86% had the right sign. So rev-vdW-DF2 missed our pass mark (0.2 eV and 25%, with differences under 50% off and 85% right in sign). RPBE met it. Trends between faces are barely tested. No measured case had a halogen, a precursor or a large ligand, or was on Mo or a silicide.", "In all 26 whole reactions that were checked against tabulated enthalpies (of metal halides, carbonyls and RuO₄), all four methods put the way from the gaseous precursor to the film too far uphill, by a mean 1.6 to 1.9 eV a molecule (47% to 57% of the mean size). Their spread doesn't show this error, and how it's shared among the steps is unknown.", "That check is of clean faces. Among spectators only two values were checked, water's binding among O on Ru and CO's barrier to burning among O on Rh (with 0.44 of a layer, against the measured 0.5), and the mean absolute error was 0.18 eV (20% of the mean size) in rev-vdW-DF2, 0.33 (37%) in r²SCAN+rVV10, 0.18 (21%) in optB88-vdW and 0.27 (30%) in RPBE. These are too few for a pass.", "A lower arrangement may exist. A fragment that is no step's reactant has seldom had such a start.", "Of 161 random states and tops on covered faces, a search twice as long from another seed found one lower by over 0.1 eV for 29 (18%), by 1.12 eV at most, and only a higher one for 25. It found one for 1 of the 2 that had none.", "In 14 random cases with no spin in the narrower cells, VASP's r²SCAN+rVV10 gave the saddles' heights over their two ends within 0.008 eV of this program's on average (1.0% of their mean size), and 0.04 eV at worst."], "outcome": "The top is a saddle that was converged on DFT's forces, with a negative curvature along its mode. DFT relaxations from its two sides gave the structures before and after it. Those could stop at 0.05 eV/Å, so either may be a shelf and no true minimum.", "top_above_the_reactants_eV": {"covered": {"rev-vdW-DF2": 1.3, "r²SCAN+rVV10": 1.5, "optB88-vdW": 1.17, "RPBE": 1.14, "range": "0.36 eV, 28% of their mean size (0.33 eV without RPBE)"}, "clean": {"rev-vdW-DF2": 1.17, "r²SCAN+rVV10": 1.23, "optB88-vdW": 1.18, "RPBE": 1.22}}, "rise_of_the_top_from_the_clean_face_eV": {"rev-vdW-DF2": 0.73, "r²SCAN+rVV10": 0.86, "optB88-vdW": 0.53, "RPBE": 0.65, "range": "0.33 eV, 48% of their mean size (0.33 eV without RPBE)", "signs": "agree"}, "rates": {"about": "By transition-state theory, at kT/h over the highest in free energy of the top and the two sides, with no tunnelling, diffusion or count of equivalent paths. Where two fragments meet, a constant is per site, and is to be multiplied by both coverages. The adsorbate's atoms vibrate harmonically on a rigid slab, with imaginary modes and those under 50 cm⁻¹ raised to that, which understates the entropy of what is loosely bound. They leave out the layer's own vibrations and the entropy of its arrangements. The products apart have no energy here, so no rise to them is counted.", "°C": [200, 300, 400], "forward": {"rev-vdW-DF2_zero_point_change_to_the_top_eV": -0.11, "rev-vdW-DF2_prefactor_over_the_top_at_300_°C_per_s": "4.1e+12", "log10_rate_constant_per_s": {"rev-vdW-DF2": [0.0, 2.2, 3.8], "r²SCAN+rVV10": [-2.3, 0.4, 2.2], "optB88-vdW": [1.3, 3.3, 4.7], "RPBE": [1.6, 3.5, 4.9], "range": [3.9, 3.1, 2.7], "range_without_RPBE": [3.6, 2.9, 2.5]}}}, "in_rev-vdW-DF2": {"apart": {"Rh(cod)(Cp)*": "C to 1 Rh (×4)", "O*": "O to 3 Rh"}, "along_the_path": {"before": {"eV_against_the_top_on_the_structures_mesh": -0.54, "parting_C22–H23_Å": 1.13, "forming_H23–O32_Å": 2.09, "bonded": "C to 1 Rh; O to 3 Rh"}, "top": {"eV_against_the_top_on_the_structures_mesh": 0.0, "parting_C22–H23_Å": 1.37, "forming_H23–O32_Å": 1.33, "bonded": "C to 1 Rh; O to 2 Rh"}, "after": {"eV_against_the_top_on_the_structures_mesh": -0.59, "parting_C22–H23_Å": 2.37, "forming_H23–O32_Å": 1.01, "bonded": "C to 1 Rh; O to 2 Rh"}}, "at_the_top": {"bonds_to_the_slab_Å": {"C22–Rh(s)": [2.09], "O32–Rh(s)": [2.01, 2.01]}, "own_bonds_Å": {"Rh1–C2": 2.15, "Rh1–C4": 2.15, "C2–C4": 1.41, "C4–C6": 1.51, "C6–C9": 1.54, "Rh1–C12": 2.16, "C9–C12": 1.52, "Rh1–C14": 2.15, "C12–C14": 1.41, "C14–C16": 1.51, "C2–C19": 1.52, "C16–C19": 1.54, "Rh1–C22": 2.27, "C22–H23": 1.37, "Rh1–C24": 2.21, "C22–C24": 1.47, "Rh1–C26": 2.3, "C24–C26": 1.42, "Rh1–C28": 2.3, "C26–C28": 1.42, "Rh1–C30": 2.2, "C22–C30": 1.47, "C28–C30": 1.42}, "bader_charge_e": -0.24, "bader_charges_e": {"Rh1": 0.52, "C2": -0.08, "C4": -0.08, "C6": 0.06, "C9": 0.06, "C12": -0.09, "C14": -0.08, "C16": 0.05, "C19": 0.05, "C22": -0.28, "C24": -0.11, "C26": -0.06, "C28": -0.06, "C30": -0.1, "O32": -0.83}, "work_function_eV": {"the_layer_alone": 6.08, "with_it": 4.57}, "wavenumbers_cm-1": "1316i 34 36 44 62 65 95 129 140 170 193 197 234 253 281 307 319 336 339 361 374 404 439 471 496 511 555 567 622 675 682 764 783 789 804 812 820 822 827 852 859 877 878 899 923 954 960 974 980 982 998 1016 1045 1056 1070 1076 1095 1148 1163 1172 1186 1202 1220 1229 1259 1282 1289 1316 1318 1321 1351 1358 1385 1394 1411 1423 1438 1453 1459 1467 2896 2901 2939 2957 2957 2981 2990 2997 3011 3013 3030 3039 3066 3113 3134 3148", "to_the_nearest_spectators_Å": ["H31–O(l) 2.60", "H20–O(l) 2.64", "H17–O(l) 3.15"], "structure_Å": "Rh1 0.00 0.00 4.11; C2 0.77 -2.00 4.37; H3 0.32 -2.58 3.56; C4 -0.06 -1.68 5.46; H5 -1.08 -2.08 5.43; C6 0.41 -1.27 6.84; H7 0.72 -2.16 7.42; H8 -0.45 -0.83 7.37; C9 1.54 -0.22 6.79; H10 1.54 0.36 7.72; H11 2.52 -0.72 6.74; C12 1.40 0.71 5.60; H13 1.11 1.74 5.83; C14 2.08 0.50 4.37; H15 2.27 1.38 3.74; C16 2.96 -0.69 4.09; H17 3.21 -0.68 3.02; H18 3.92 -0.59 4.64; C19 2.29 -2.05 4.43; H20 2.64 -2.80 3.71; H21 2.60 -2.40 5.43; C22 -0.92 0.48 2.10; H23 0.24 -0.23 1.91; C24 -0.67 1.70 2.87; H25 0.02 2.49 2.58; C26 -1.51 1.73 4.02; H27 -1.57 2.54 4.74; C28 -2.24 0.52 4.06; H29 -2.96 0.23 4.83; C30 -1.85 -0.28 2.95; H31 -2.23 -1.27 2.72; O32 1.31 -0.87 1.45; Rh(s) -0.94 0.43 0.01; Rh(s) 0.48 -1.91 -0.06; Rh(s) 1.80 0.36 -0.06; O(l) -2.30 -3.42 1.25; O(l) 3.17 -3.53 1.23; O(l) 5.82 -0.50 1.26"}}, "notes": ["Some of the clean face's values are from a cell of another width."], "run_times": ["a search for a fragment's layers with the learned potential PET-MAD (133 atoms): 1,316 s on 16 vCPUs (AMD EPYC).", "anneals by molecular dynamics, and relaxations with a learned potential, and not DFT (108 atoms): 112 s on one shared H100.", "relaxations with a learned potential, and not DFT (108 atoms): 1 s on one shared H100.", "rev-vdW-DF2 relaxation of a slab in our DFT code, 4 runs (108 atoms): 73 to 109 s each on 16 vCPUs (AMD EPYC).", "rev-vdW-DF2 single point on a slab in our DFT code, with a search for lower electronic states, 4 runs (108 to 140 atoms): 65 to 1,873 s each on 16 vCPUs (AMD EPYC, Intel Xeon).", "a search for a fragment's poses with the learned potential PET-MAD (131 atoms): 1,422 s on 16 vCPUs (AMD EPYC).", "a search for a step's saddles with the learned potential PET-MAD, 2 runs (132 to 140 atoms): 1,498 to 3,108 s each on 16 vCPUs (AMD EPYC, Intel Xeon).", "a search for a fragment's poses among spectators with the learned potential PET-MAD (139 atoms): 369 s on 16 vCPUs (AMD EPYC).", "rev-vdW-DF2 search for a saddle and its ends in our DFT code, with the learned potential PET-MAD choosing the steps (140 atoms): 6,855 s on 16 vCPUs (Intel Xeon).", "r²SCAN+rVV10 single point on a slab in our DFT code, with a search for lower electronic states, 2 runs (108 to 140 atoms): 341 to 606 s each on 16 vCPUs (AMD EPYC).", "optB88-vdW single point on a slab in our DFT code, with a search for lower electronic states, 2 runs (108 to 140 atoms): 108 to 161 s each on 16 vCPUs (AMD EPYC).", "RPBE single point on a slab in our DFT code, with a search for lower electronic states, 2 runs (108 to 140 atoms): 83 to 415 s each on 16 vCPUs (AMD EPYC, Intel Xeon).", "rev-vdW-DF2 force constants of an adsorbate by finite differences in our DFT code, 6 runs (140 atoms): 2,202 to 4,193 s each on 16 vCPUs (Intel Xeon)."]}